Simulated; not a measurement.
{"formula": "Ba2Bi2O2S3", "space_group": "C2/m", "property": "Seebeck coefficient against doping and temperature", "of": {"carriers": "electrons"}, "method": {"name": "Boltzmann equation at a constant relaxation time, on r²SCAN's bands with spin–orbit coupling and without rVV10", "program": "The DFT code and BoltzTraP2 26.3.1", "known_error": "In our only tests with gaps over 1 eV in r²SCAN, on three oxides and TiCoSb, whose gaps reach 2.2 eV, it fell short of all 14 measured coefficients, typically by a third."}, "notes": ["BoltzTraP2 interpolated the bands from 455 k-points that symmetry leaves distinct, and misses further points near the edges by about 1 meV.", "Each mass is that of one parabolic band with as many electrons and the same conductivity or Seebeck coefficient.", "While one sign of carrier conducts, the coefficient depends on how the relaxation time changes with energy, and not on its length. The second set of values has scattering in proportion to the density of states, which in doped crystals missed measurements by more, nearly always falling short, and sometimes had the wrong sign.", "The highest power factor is sought among the dopings of 10¹⁷ to 10²¹ per cm³ that give the coefficient the carriers' own sign, and leave the Fermi level within 0.5 eV of the gap.", "Doping only moves the Fermi level in the static crystal's bands, which is crude at 10²¹ per cm³. Phonon drag and polarons are left out, and whether the crystal can be so doped or so heated isn't calculated.", "The remaining notes are on the crystal's structure and ground state.", "Without spin–orbit coupling, the gap in r²SCAN+rVV10 of a compound of Pb, Bi or Po can be far wider than the real one, as it is in PbTe and Bi₂Te₃.", "With spin–orbit coupling a gap in r²SCAN+rVV10 is usually too narrow, so it needn't be nearer the real one than the gap without."], "caution": "Some of these results are doubtful; see the notes after them.", "structure": {"cell": {"a": 13.59, "b": 4.06, "c": 9.697, "beta": 124.8}, "sites": [["Ba", "4i", 0.0911, 0, 0.3905], ["Bi", "4i", 0.3139, 0, 0.8697], ["O", "4i", 0.3147, 0, 0.6573], ["S", "2a", 0, 0, 0], ["S", "4i", 0.3581, 0, 0.2723]], "relaxed_in": "r²SCAN+rVV10", "starting_structure": "a calculated one, made by putting other elements into a structure from the Materials Project or the Crystallography Open Database and relaxing it with the learned potential PET-OMat"}, "values": {"net_doping_per_cm3": [1e+18, 1e+19, 1e+20, 1e+21], "seebeck_coefficient_microvolt_per_K": {"300 K": [-593, -396, -205, -32], "600 K": [-658, -460, -262, -61], "900 K": [-684, -486, -287, -81]}, "seebeck_coefficient_with_scattering_by_density_of_states_microvolt_per_K": {"300 K": [-545, -349, -172, -57], "600 K": [-658, -461, -270, -87], "900 K": [-700, -502, -306, -102]}, "seebeck_coefficient_by_axis_microvolt_per_K": {"best conducting": {"300 K": [-596, -399, -208, -33], "600 K": [-660, -462, -264, -61], "900 K": [-686, -488, -288, -81]}, "second": {"300 K": [-534, -335, -136, 61], "600 K": [-577, -379, -177, 31], "900 K": [-596, -416, -217, -122]}, "third": {"300 K": [-551, -352, -150, 63], "600 K": [-586, -387, -184, 43], "900 K": [-599, -411, -209, -7]}}, "conductivity_over_relaxation_time_1e18_per_ohm_m_s": {"300 K": [0.04, 0.4, 3.9, 32], "600 K": [0.036, 0.36, 3.6, 31], "900 K": [0.034, 0.34, 3.3, 29]}, "conductivity_over_relaxation_time_by_axis_1e18_per_ohm_m_s": {"best conducting": {"300 K": [0.11, 1.1, 11, 95], "600 K": [0.1, 1.0, 10, 91], "900 K": [0.099, 0.99, 9.8, 87]}, "second": {"300 K": [0.0043, 0.042, 0.35, 0.38], "600 K": [0.0022, 0.021, 0.19, 0.4], "900 K": [0.0014, 0.014, 0.12, 0.48]}, "third": {"300 K": [0.0023, 0.023, 0.2, 0.26], "600 K": [0.0013, 0.013, 0.11, 0.26], "900 K": [0.00083, 0.0082, 0.074, 0.25]}}, "undoped_seebeck_coefficient_microvolt_per_K": {"900 K": -25}, "undoped_seebeck_coefficient_with_scattering_by_density_of_states_microvolt_per_K": {"900 K": 56}, "undoped_seebeck_coefficient_by_axis_microvolt_per_K": {"best conducting": {"900 K": -478}, "second": {"900 K": 975}, "third": {"900 K": 902}}, "undoped_conductivity_over_relaxation_time_1e18_per_ohm_m_s": {"900 K": 0.0011}, "undoped_conductivity_over_relaxation_time_by_axis_1e18_per_ohm_m_s": {"best conducting": {"900 K": 0.0023}, "second": {"900 K": 0.00085}, "third": {"900 K": 0.00023}}, "undoped_carriers_of_each_sign_per_cm3": {"900 K": 1.7e+16}, "fermi_level_above_the_conduction_band_bottom_eV": {"300 K": [-0.11, -0.05, 0.01, 0.17], "600 K": [-0.28, -0.16, -0.04, 0.17], "900 K": [-0.46, -0.28, -0.1, 0.17]}, "conductivity_mass_in_electron_masses": {"300 K": [0.7, 0.7, 0.72, 0.89], "600 K": [0.78, 0.78, 0.79, 0.92], "900 K": [0.84, 0.84, 0.85, 0.96]}, "seebeck_mass_in_electron_masses": {"300 K": [2.2, 2.2, 2.2, 1.1], "600 K": [1.8, 1.8, 1.7, 1.0], "900 K": [1.5, 1.5, 1.4, 0.94]}, "highest_power_factor_over_relaxation_time_1e10_W_per_m_K2_s": {"300 K": 18, "600 K": 29, "900 K": 35}, "doping_at_that_power_factor_per_cm3": {"300 K": 2e+20, "600 K": 3e+20, "900 K": 3e+20}, "seebeck_coefficient_at_that_power_factor_microvolt_per_K": {"300 K": -158, "600 K": -179, "900 K": -186}, "gap_of_these_bands_eV": 1.5}, "ground_state": {"method": "r²SCAN+rVV10", "program": "dft", "energy_above_hull_meV_per_atom": 0, "magnetic_order": "none"}, "notes_on_the_results": {"notes": ["The bands have a gap of 1.50 eV, against a gap of 1.90 eV without spin–orbit coupling.", "Within 0.3 eV of their bottom, the conduction bands have minima at the zone-boundary point k = (1, 0, −0.5) (one valley). Here k is in the reciprocal axes of the conventional cell. Valleys with a barrier of under 15 meV between them count as one.", "The undoped values hang on the gap, and the coefficient above all on the assumption that electrons and holes have the same relaxation time. At 900 K the two sets disagree even in its sign, so the bands alone don't settle it. At 900 K they hold only for a perfect crystal, since a real one's defects can outnumber so few carriers. At 300 and 600 K the gap is too wide for the sums to give them.", "The values without an axis are for grains of all orientations side by side. In so low a symmetry the axes are the conductivity's principal ones, which are found anew at each doping and temperature. It can conduct under 5% as well along the second and along the third as it does at best, so the coefficient there is of little use."]}, "run_times": {"this_property": ["r²SCAN single point, 2 runs (9 atoms): 8 s (48 k-points) and 17 s (200 k-points) on 4 vCPUs (AMD EPYC).", "r²SCAN single point with band energies, 2 runs (9 atoms, 48 k-points): 9 s (bands at 20 k-points) and 18 s (bands at 89 k-points) on 4 vCPUs (AMD EPYC).", "r²SCAN+SOC single point with band energies, 3 runs (9 atoms, 48 k-points): from 14 s (bands at 58 k-points) to 53 s (bands at 177 k-points) on 16 vCPUs, summing to 97 s.", "BoltzTraP2, band interpolation and Boltzmann transport (9 atoms, 6 bands, 455 irreducible k-points): 6 s on 4 vCPUs (Intel Xeon).", "BoltzTraP2, band interpolation and search for valleys (9 atoms, 6 bands, 455 irreducible k-points): 3 s on 4 vCPUs (Intel Xeon).", "Together these used 30 vCPU-minutes."]}}